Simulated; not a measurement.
{"formula": "K3NpO2F5", "space_group": "I4_1/amd", "property": "electric field gradients and quadrupole couplings", "method": {"name": "r²SCAN+U (U = 1 eV on Np)", "program": "dft", "known_error": "In our tests on 74 crystals, none a known magnet or with a U, 83 quadrupole couplings lay typically 10% from the measured ones, but small ones can be far off, and in four salts with nearly degenerate d orbitals Fe's Mössbauer splittings were mostly 1.6 to 3 times too large."}, "notes": ["The gradients are for atoms at rest. Vzz is the tensor's principal value of largest size. A coupling is the size of eQVzz/h, for the isotope's tabulated quadrupole moment Q (Stone, IAEA, INDC(NDS)-0833, 2021). A site's number counts its element's sites in the structure's order.", "Spin–orbit coupling is left out, which can move the gradients at and beside Np. In our tests it moved some heavy elements' by next to nothing, and Bi's in Bi₂Se₃ by over half.", "The gradients are those of the magnetic state, whose order, uneven filling of the orbitals or slight distortion can give a site a gradient or an asymmetry that the structure's symmetry forbids. Where it makes a site's atoms differ, the largest is given. An NQR line leaves out the hyperfine field of that order, which would split it.", "The remaining notes are on the crystal's structure and ground state.", "The ground state's moments on neptunium are the spins alone, without the orbital moments that spin–orbit coupling brings. The real moments on neptunium, and their order, may be quite different, or they may vanish.", "With spin–orbit coupling a gap in r²SCAN+U is usually too narrow, so it needn't be nearer the real one than the gap without.", "r²SCAN+U can choose the wrong magnetic order, or give one to a crystal that really has none."], "caution": "The crystal's structure or ground state is in some doubt; see the notes after the results.", "structure": {"origin_choice": 2, "cell": {"a": 9.174, "c": 18.073}, "sites": [["K", "4a", 0, 0.75, 0.125], ["K", "4b", 0, 0.25, 0.375], ["K", "16f", 0.2061, 0, 0], ["Np", "8e", 0, 0.25, 0.1477], ["O", "16h", 0, 0.0546, 0.6012], ["F", "8e", 0, 0.25, 0.0197], ["F", "16h", 0, 0.0182, 0.1034], ["F", "16h", 0, 0.1021, 0.2462]], "relaxed_in": "r²SCAN+U (U = 1 eV on Np)", "starting_structure": "a calculated one from the Materials Project"}, "values": {"sites": {"K1": {"Vzz_1e21_V_per_m2": 0.98, "asymmetry": 0.0, "Vzz_axis": "along c (towards a neighbouring F)", "isotope": "39K", "quadrupole_coupling_size_MHz": 1.43, "highest_NQR_line_MHz": 0.713}, "K2": {"Vzz_1e21_V_per_m2": -1.95, "asymmetry": 0.0, "Vzz_axis": "along c", "isotope": "39K", "quadrupole_coupling_size_MHz": 2.84, "highest_NQR_line_MHz": 1.42}, "K3": {"Vzz_1e21_V_per_m2": 1.97, "asymmetry": 0.33, "Vzz_axis": "at 82° to its shortest bond (to F)", "isotope": "39K", "quadrupole_coupling_size_MHz": 2.88, "highest_NQR_line_MHz": 1.47}, "Np": {"Vzz_1e21_V_per_m2": null}, "O": {"Vzz_1e21_V_per_m2": 3.31, "asymmetry": 0.18, "isotope": "17O", "quadrupole_coupling_size_MHz": 2.05, "highest_NQR_line_MHz": 0.612}, "F1": {"Vzz_1e21_V_per_m2": 4.31, "asymmetry": 0.13}, "F2": {"Vzz_1e21_V_per_m2": 3.79, "asymmetry": 0.23}, "F3": {"Vzz_1e21_V_per_m2": 3.69, "asymmetry": 0.04}}}, "ground_state": {"method": "r²SCAN+U", "program": "dft", "energy_above_hull_meV_per_atom": 0, "magnetic_order": "ferromagnetic", "kind_of_order_is_decided_in_this_method": false}, "notes_on_the_results": {"notes": ["In 10²¹ V/m², Vzz comes out as +114 (asymmetry 0.01) at Np. That isn't given as a value, since the f shell may be partly filled, and this calculation can't be relied on for which of its orbitals are filled.", "The remaining notes are on the crystal's structure and ground state.", "The magnetic order is undecided, since the lowest states are too close to rank with confidence.", "The electrons with a U may settle in several states, and this is the lowest that a search found in this cell.", "The ground state's band edges weren't searched for again with spin–orbit coupling, so its gap with that may be too wide."]}, "run_times": {"this_property": ["r²SCAN+U single point with electric field gradients (44 atoms, 75 k-points, spin-polarised): 56 s on 16 vCPUs (AMD EPYC)."]}}